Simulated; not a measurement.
{"what": "Modifying a surface, as before an etch: added O, on bare Au(111)", "coverage": "1 O atom in the cell, which is 1.1 per nm², or 1/12 for each (1×1) cell of the unreconstructed face", "series": "The coverage changes, through 1, 3, 4, 6, 9, 12, 18 and 24 in the cell.", "method": "Plane-wave PAW DFT in our DFT code, with a smooth cutoff centred on 570 eV, a shifted 4×4 mesh, a dipole correction, and Gaussian smearing of 0.2 eV, extrapolated to zero. Slabs and gases were relaxed in r²SCAN+rVV10. RPBE and rev-vdW-DF2 are single points on the r²SCAN+rVV10 structures and lattice, and of those only rev-vdW-DF2 has dispersion. The cell keeps the untreated lattice, so a modified layer can be strained. Energies have no zero-point, thermal or spin–orbit terms, and none is a barrier. Each slab's energy had a search for lower electronic states, spin-polarised ones included. Each gas is the lowest of a few shapes, in each functional's own lowest spin, which needn't be the measured ground state.", "starting_surface": "Au₆₀, over 87.4 Å². The slab was cut from the bulk crystal, with 5 atomic layers. The lowest 2 are held at the bulk's places. It lacks any reconstruction that needs a larger cell or another number of atoms, which the real clean face can have.", "search": "Basin hopping with short anneals, on the learned potentials PET-MAD-XS and PET-MAD-S (1.6), which have no spin, tried 6,100 structures, with the added atoms on the surface, in its bonds and beneath it. The surface's own atoms could move, but none was added or lost. A structure didn't count if a molecule had come off, if two like added atoms had bonded, if one lay among the held atoms, or if it stood over 6 Å above the starting top. DFT calculated 2 of them and relaxed 2, with PET-MAD-S choosing the optimiser's steps. DFT ranked them without spin, apart from the few that had a search for lower states. The lowest in this cell needn't be the real surface's form, nor one that it can reach.", "known_errors": "This kind's check against measurements passed for structures, and missed for energies and levels. In r²SCAN+rVV10, 25 bond lengths of adatoms on metals, Si and Ge were off by a mean 1.3% (0.03 Å), and the commonest site was right in all 30 layers, though for I on Ni(100) the lowest structure was a rebuilt one, and not the measured overlayer. It overbound H, O, Cl and I on metals by a mean 12% of the bond to the free atom (0.41 eV in 14 cases, against a mark of 8%), and by 28% in the four with a halogen. On those 14, rev-vdW-DF2 erred by 12% and RPBE by 5%. They take the lowest calculated coverage, which can be below the measured one. In r²SCAN+rVV10, eight changes of a work function, ionisation energy or electron affinity were off by a mean 38% (0.51 eV, against a mark of 25%), and 11 of 12 measured signs were right. The largest error was 87% (2.6 eV), for O on diamond, where the search found a rebuilt layer that the real surface needn't have. Against nine measured enthalpies of reactions among main-group gases, the bare electronic energies were off by a mean 2% (0.16 eV) in r²SCAN+rVV10, 8% in RPBE, 5% in rev-vdW-DF2 and 2% in HSE06. Against four of tungsten's fluorides, which also lack spin–orbit coupling, r²SCAN+rVV10 overbound by a mean 7% (0.9 eV). Removal energies haven't been checked against measurements, and aren't etch rates. They can jump by several eV between coverages, with how well the hole heals. Of about 1,600 whose remaining atoms another calculation also reached, a fifth were over 10% lower with the rest in its lowest known form. RPBE's removal energies can be far below the others'. In one test each on Si, TiN and HfO₂, relaxing the slabs in RPBE at its own volume raised them by 1, 5 and 19% (up to 0.65 eV), which closed under a fifth of that difference. A second search, twice as hard and from another seed, ended over 0.05 eV a cell above or below the first in 3 of 78 plain overlayers, and in 33 of 76 rebuilt layers. Those 33 differed by a median 3% of the mean reaction energy (0.04 eV), and four by over 10%. On the same structures and one k-point, VASP differed from our DFT code by a mean 0.7% in both 173 reaction energies (0.01 eV) and 100 removal energies (0.03 eV).", "lowest_structure_in_r²SCAN+rVV10": "The added atoms lie on the surface, and break none of its back bonds.", "reaction_energies_eV (negative is downhill)": [{"reaction": "1/2 O₂(g) → O(surface)", "mean_from_the_starting_surface": {"r²SCAN+rVV10": -0.2, "RPBE": 0.4, "rev-vdW-DF2": -0.13}, "methods_on_its_sign": "they disagree, though the two with dispersion agree"}, {"reaction": "O(g) → O(surface)", "mean_from_the_starting_surface": {"r²SCAN+rVV10": -3.04, "RPBE": -2.5, "rev-vdW-DF2": -3.21}, "methods_on_its_sign": "they agree"}, {"reaction": "H₂O(g) → O(surface) + H₂(g)", "mean_from_the_starting_surface": {"r²SCAN+rVV10": 2.28, "RPBE": 2.76, "rev-vdW-DF2": 2.29}, "methods_on_its_sign": "they agree"}], "taking_off_an_atom": {"about": "The energy to take one atom of the surface into the gas, alone or with ligands from within 5 Å. PET-MAD-S ranked up to 12 unlike atoms that have enough within that reach, mostly with only their own and the nearest others, and DFT relaxed what the easiest of those left behind. That had no further search, so each value is an upper bound on its reaction's energy in this cell. A lone atom was taken from a modified site. Bonds and moves are net changes, since a like atom can drop into the hole. Only these products were tried.", "from_this_surface": [{"leaves_as": "Au(g)", "its_unpaired_electrons_in_r²SCAN+rVV10": 1, "energy_eV": {"r²SCAN+rVV10": 4.81, "RPBE": 3.04, "rev-vdW-DF2": 4.21}, "methods_on_the_sign": "they agree", "bonds_cut": {"Au–Au": 7, "Au–O": 1}, "atoms_tried": 1, "largest_move_of_the_rest_Å": 0.11}, {"leaves_as": "AuO(g)", "its_unpaired_electrons_in_r²SCAN+rVV10": 1, "energy_eV": {"r²SCAN+rVV10": 5.02, "RPBE": 3.03, "rev-vdW-DF2": 4.48}, "methods_on_the_sign": "they agree", "bonds_cut": {"Au–Au": 9, "Au–O": 3}, "its_ligands": "It had none of its 1 ligand, and took 1 from other atoms.", "atoms_tried": 3, "largest_move_of_the_rest_Å": 0.25}], "from_the_starting_surface": [{"leaves_as": "Au(g)", "its_unpaired_electrons_in_r²SCAN+rVV10": 1, "energy_eV": {"r²SCAN+rVV10": 4.62, "RPBE": 3.02, "rev-vdW-DF2": 4.09}, "methods_on_the_sign": "they agree", "bonds_cut": {"Au–Au": 9}, "atoms_tried": 1, "largest_move_of_the_rest_Å": 0.1}]}, "the_modified_layer": {"about": "All in r²SCAN+rVV10, as means over each group. For the surface's own atoms, two numbers are the values before and after the modification. Bonds are judged by distance. A back bond joins two of the starting surface's atoms, other than H and terminal groups, and counts as broken once it's 25% longer or another atom has gone into it. ICOHP (more negative for a stronger covalent bond, and not a bond energy) and the bond order ICOBI come from our DFT code's own, still provisional projection, and compare only between bonds of the same elements. Bader's charges are left out where their basins are in doubt. Löwdin's depend on the projection, and show only trends.", "added_atoms": [{"atoms": "1 O, bonded to 3 Au, in an fcc hollow", "height_over_those_Å": 0.96, "Bader_charge_e": -0.82, "Löwdin_charge_e": -0.89, "O–Au": {"length_Å": 2.119, "ICOHP_eV": -2.21, "ICOBI": 0.32}}], "lowest_and_highest_added_atom_over_the_starting_top_Å": [1.04, 1.04], "mean_distance_to_the_nearest_like_added_atom_Å": {"O": 10.04}, "the_surface's_atoms": [{"atoms": "3 Au, bonded to 1 O of the added atoms", "rise_Å": 0.08, "Bader_charge_e": [-0.03, 0.19], "change_of_Löwdin_charge_e": 0.24, "back_bonds_an_atom": {"before": 9.0, "kept": 9.0}, "kept_back_bonds": {"to": "Au", "length_Å": [2.907, 2.979], "ICOHP_eV": [-0.68, -0.58], "ICOBI": [0.107, 0.094]}}], "broken_back_bonds_in_the_cell": 0}, "levels_eV": {"work_function_before_and_after": {"r²SCAN+rVV10": [5.27, 5.48], "RPBE": [4.99, 5.18], "rev-vdW-DF2": [5.44, 5.63]}, "its_change": {"r²SCAN+rVV10": 0.21, "RPBE": 0.19, "rev-vdW-DF2": 0.19}}, "other_structures": {"others_that_r²SCAN+rVV10_relaxed_to_within_0.01_to_0.2_eV_a_cell": 0, "some_with_other_sites_or_bonds (which needn't be the next lowest)": [{"r²SCAN+rVV10_energy_above_this_one_eV_a_cell": 0.27, "added_atoms": "1 O bonded to 3 Au, in an hcp hollow. Broken bonds of the surface's own: 0."}]}, "structure": {"about": "Relaxed in r²SCAN+rVV10, in Cartesian Å, and without its 36 deepest atoms.", "cell": [[10.044, 0.0, 0.0], [-5.022, 8.698, 0.0], [0.0, 0.0, 29.0]], "added": ["O -2.52 7.24 12.52"], "others": ["Au 6.58 5.60 11.56", "Au 1.56 0.18 11.55", "Au -0.63 7.24 11.55", "Au 4.13 4.29 11.47", "Au 6.66 2.82 11.47", "Au 1.64 2.95 11.47", "Au 6.75 0.00 11.47", "Au 9.15 1.49 11.47", "Au 1.73 5.77 11.47", "Au 4.18 1.44 11.43", "Au -0.84 4.33 11.43", "Au 4.17 7.24 11.43", "Au -4.17 7.24 9.13", "Au -1.70 5.81 9.13", "Au -1.70 8.67 9.12", "Au 5.85 4.35 9.11", "Au 0.83 1.43 9.11", "Au 0.82 7.24 9.11", "Au 5.84 1.42 9.06", "Au 3.33 2.87 9.06", "Au 0.82 4.35 9.06", "Au 3.36 8.69 9.06", "Au 3.36 5.78 9.06", "Au 8.35 2.90 9.06"]}, "run_times": ["r²SCAN+rVV10 relaxation of the starting surface in our DFT code, with other functionals' single points (60 atoms): 2,122 s on 16 vCPUs (Intel Xeon).", "r²SCAN+rVV10 relaxations of a gas in our DFT code, with other functionals' single points, 6 runs (1 to 3 atoms): 29 to 971 s each on 8 vCPUs (AMD EPYC, Intel Xeon).", "relaxations with the treatment undone, on the learned potential PET-MAD-S (1.6): 39 s on 32 vCPUs (Intel Xeon).", "r²SCAN+rVV10 relaxations of the surfaces that products leave behind, in our DFT code, with other functionals' single points, 2 runs (59 to 60 atoms): 1,053 to 3,082 s each on 32 vCPUs (AMD EPYC, Intel Xeon).", "basin hopping on the learned potentials PET-MAD-XS and PET-MAD-S (1.6), 2 runs (61 atoms): 441 to 702 s each on 16 vCPUs (AMD EPYC, Intel Xeon).", "r²SCAN+rVV10 relaxations of a coverage's candidates in our DFT code, with other functionals' single points (61 atoms): 1,885 s on 32 vCPUs (Intel Xeon)."]}